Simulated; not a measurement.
{"formula": "CoPd4Pt4", "space_group": "I4/mmm", "property": "electric field gradients and quadrupole couplings", "method": {"name": "r²SCAN", "program": "our DFT code", "known_error": "In our tests on 74 crystals, none a known magnet or with a U, 83 quadrupole couplings lay typically 10% from the measured ones, but small ones can be far off, and in four salts with nearly degenerate d orbitals Fe's Mössbauer splittings were mostly 1.6 to 3 times too large."}, "notes": ["The gradients are for atoms at rest. Vzz is the tensor's principal value of largest size. A coupling is the size of eQVzz/h, for the isotope's tabulated quadrupole moment Q (Stone, IAEA, INDC(NDS)-0833, 2021). The gradients are calculated with harder PAW data than usual, which can change the gradients at elements other than Pt by about a tenth.", "Spin–orbit coupling is left out, which can move the gradients at and beside Pt. In our tests it moved some heavy elements' by next to nothing, and Bi's in Bi₂Se₃ by over half.", "The gradient at Pd and Pt is what is left of large parts that cancel. In our repeats of gradients over 0.3 × 10²¹ V/m² that passed our other checks, our DFT code's and VASP's sizes differed by over a quarter at 3 of 36 sites of Pd and 12 of 55 of Pt.", "The gradients are those of the magnetic state, whose order, uneven filling of the orbitals or slight distortion can give a site a gradient or an asymmetry that the structure's symmetry forbids. Where it makes a site's atoms differ, the largest is given. An NQR line leaves out the hyperfine field of that order, which would split it.", "The remaining notes are on the crystal's structure and ground state.", "r²SCAN puts the magnetic metals Cr, Fe and Co too low in energy beside many of their compounds, so one that has been made can seem unstable, most of all where that element is among its competing phases.", "r²SCAN can give a metal moments that are too large, or that the real one lacks, and can choose the wrong order."], "caution": "Some of these results are doubtful; see the notes after them.", "structure": {"cell": {"a": 8.252, "c": 3.911}, "sites": [["Co", "2a", 0, 0, 0], ["Pd", "8i", 0.3291, 0, 0], ["Pt", "8h", 0.337, 0.337, 0]], "relaxed_in": "r²SCAN", "starting_structure": "a calculated one from the Alexandria database"}, "values": {"sites": {"Co": {"Vzz_1e21_V_per_m2": -2.48, "asymmetry": 0.0, "isotope": "59Co", "quadrupole_coupling_size_MHz": 25.1, "highest_NQR_line_MHz": 5.39}, "Pd": {"Vzz_1e21_V_per_m2": 1.26, "asymmetry": 0.05, "isotope": "105Pd", "quadrupole_coupling_size_MHz": 20.0, "highest_NQR_line_MHz": 6.01}}}, "ground_state": {"method": "r²SCAN", "program": "our DFT code", "energy_above_hull_meV_per_atom": 18, "magnetic_order": "ferromagnetic"}, "notes_on_the_results": {"notes": ["At Pt, a coarser mesh of k-points changes the gradient by 8%.", "By Löwdin's projections, Pt's d orbitals hold 8.99 electrons, and dxy + dx²−y² − (dxz + dyz)/2 − dz² is −0.06, with z along the axis of Vzz. These counts move charge from anions to cations, so they compare only between sites with like neighbours, and to about 0.03 electron. A positive imbalance makes Vzz more positive, but uneven p orbitals, which aren't counted, often outweigh it.", "At Co and Pd, a coarser mesh of k-points may change the gradient by up to a quarter, or by 0.04 × 10²¹ V/m² where it is small."]}, "run_times": {"this_property": ["Our DFT code, r²SCAN single point with electric field gradients, 2 runs (9 atoms, spin-polarised, 800 eV cutoff): 1.8 min (1,536 k-points) and 2.3 min (3,000 k-points) on 16 vCPUs (AMD EPYC).", "Our DFT code, r²SCAN single point (9 atoms, 648 k-points, spin-polarised): 2.2 min on 4 vCPUs (AMD EPYC).", "Together these used 74 vCPU-minutes."]}}